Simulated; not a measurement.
{"material": "amorphous SiO₂/largely crystalline HfO₂ with an oxide layer of 75% Ge and 25% Pm", "family": "dipole layers between amorphous silica and largely crystalline hafnia", "design": {"dopant": "Ge", "codopant": "Pm", "share": 25}, "added_cations_1e14_per_cm2": {"Ge": 5.44, "Pm": 1.81}, "method": "Learned potentials made this structure. NEP89 quenched the two films, and PET-MAD relaxed them, and then, with every mass set to 25 u, melted the middle of the stack at 5000 K, held it at 3200 K for 4.5 ps, cooled it to 1400 K in 9 ps and then to 100 K, and relaxed it. r²SCAN in our DFT code at 500 eV (PAW, Γ point, dipole correction) then relaxed it for up to 12 steps, towards 0.12 eV/Å. Atoms tagged 0 stayed where the potentials put them, and those tagged 2 moved as one body. The undoped stacks' and crystalline oxides' values were calculated beforehand in our DFT code, with the same PAW files. A threshold shift is the vacuum step of a blank, which is the same stack with a layer of HfO₂, less this stack's. The learned potential is poor for open 4f shells, so it melted La in place of Pm, and only the DFT relaxation tells the two apart. There Pm is trivalent, with its 4f electrons held in the core, so their levels are left out of the gap.", "check_against_measurements": "This method missed its check: for six elements, differences between mean shifts were 0.32 V off, where 0.25 was allowed and predicting no change gives 0.44. That supports a large change's direction, and not its size. The other quantities are unchecked. No measured shift was compared for Ge. No measured shift was compared for Pm.", "limits": "There is no silicon channel, gate metal or fixed charge, and the layer was put at the interface by hand. The potentials have no explicit long-range electrostatics. PET-MAD's energies favour large dipoles more than r²SCAN's do, so it probably exaggerates differences between layers. The slab's free faces can set its gap. The melt's height is fixed by an assumed volume for each oxide, which the added thickness mostly repeats.", "note": "This is one small glass. Its step scatters from glass to glass by 0.6 to 1.2 V, depending on the layer, so only the mean of many is a prediction. A state's shares are as our DFT code divides it among the atoms, and another division would give other shares.", "caution": "Some of these results are doubtful; see the notes after them.", "zero_of_the_shifts": "The blank only adds HfO₂ to HfO₂, which should shift nothing, yet its vacuum step lies 0.26 ± 0.05 V from that of the stack with no layer, for an unknown cause. So the zero of these shifts is unsure by about that much, and those from the blank were mostly more negative than the measured ones. This layer's mean shift is negative from the blank and positive from the stack with no layer, so the calculation doesn't show which way it moves a threshold.", "threshold_shift_of_all_cells_V": {"mean": -0.128, "standard_error": 0.075, "cells": 126, "mean_from_the_stack_with_no_layer": 0.147}, "left_out_of_the_mean_because": "the gap was under 0.2 eV", "r2SCAN": {"vacuum_step_hafnia_less_silica_eV": -1.218, "slab_gap_eV": 0.01, "highest_filled_state_shares": {"Si": 0.01, "O": 0.96, "Hf": 0.01, "Ge": 0.0, "Pm": 0.01}, "lowest_empty_state_shares": {"Si": 0.0, "O": 0.96, "Hf": 0.03, "Ge": 0.0, "Pm": 0.0}, "threshold_shift_V": -0.561, "largest_force_left_eV_per_angstrom": 0.087, "dopants": {"Ge": {"effective_coordination_number": 3.76, "oxygen_bond_angstrom": 1.79, "share_of_its_oxygens_on_Si": 0.3, "share_of_its_oxygens_on_Hf": 0.55}, "Pm": {"effective_coordination_number": 4.46, "oxygen_bond_angstrom": 2.306, "share_of_its_oxygens_on_Si": 0.62, "share_of_its_oxygens_on_Hf": 0.38}}, "Si_O_Si_bridges": 43, "oxygens_on_one_Si": 11, "O_O_bonds": 0}, "structure_from_the_learned_potentials": {"cell_angstrom": [10.5, 10.5, 29.0], "elements": "Si O O Si O O O O O O O O O O Si O O O O Si O Si O Si O O O Si O O Si O Si Si O O O O O Si O O Si Si Si Si Si O O O O O O Si Si O O O Si Si Si Si O O O O O O Si Si O O O O O Hf O O Hf Hf O O O Hf Hf O Hf O Hf O O Hf O O O O O O O O O O Hf Hf O Hf O Hf Hf Hf O O Hf O O O O O O O O Hf O O O O O O Hf O O Hf O Hf Hf O Hf O Hf Hf Hf O O O O Ge O O Ge O O Ge Ge O O O O O O O O Pm O Ge Pm Ge O", "tags": "01100000110010110111111101010010011001101110101111100110110000110000011012222112121222122211122222122121112111112111221112112121122211112221212211111111111111111111111", "positions_angstrom": [[5.218, 5.362, 7.989], [2.05, 7.761, 12.376], [8.262, 3.794, 9.257], [4.324, 3.213, 6.1], [1.137, 1.319, 5.916], [6.629, 0.207, 6.118], [0.399, 10.289, 8.07], [4.559, 6.758, 7.43], [0.338, 4.296, 9.571], [2.403, 2.038, 12.17], [2.836, 3.386, 5.458], [2.194, 7.564, 6.646], [0.718, 8.584, 10.222], [7.838, 1.337, 8.236], [1.509, 3.176, 9.391], [9.191, 6.312, 10.008], [4.456, 1.588, 6.229], [8.825, 8.913, 9.475], [5.061, 6.918, 11.446], [8.516, 1.985, 12.698], [5.184, 5.073, 9.561], [4.268, 9.974, 9.403], [3.202, 0.464, 10.058], [8.835, 2.707, 15.572], [0.028, 6.51, 5.498], [1.504, 10.284, 11.952], [10.154, 7.907, 7.651], [0.892, 8.778, 11.859], [5.563, 3.87, 5.224], [4.366, 4.037, 7.523], [1.999, 1.012, 10.988], [4.326, 9.26, 6.277], [7.028, 4.199, 5.926], [9.428, 4.922, 9.124], [7.434, 8.1, 11.564], [3.38, 8.829, 8.642], [7.637, 2.713, 6.134], [5.302, 9.343, 10.469], [5.759, 7.854, 18.417], [1.472, 2.885, 6.194], [2.761, 3.557, 10.301], [6.795, 6.916, 9.488], [5.765, 8.376, 11.644], [0.607, 7.782, 6.328], [3.233, 3.517, 12.046], [0.201, 0.11, 6.449], [8.139, 7.588, 10.098], [7.078, 5.275, 11.658], [9.124, 0.545, 13.075], [9.045, 2.986, 13.916], [5.29, 8.807, 13.126], [1.792, 2.91, 7.786], [9.182, 0.542, 6.137], [6.025, 5.912, 10.611], [7.88, 2.256, 9.653], [9.522, 5.233, 7.547], [6.925, 2.367, 12.788], [3.706, 4.264, 16.478], [10.381, 8.952, 8.883], [7.81, 1.194, 6.634], [5.103, 0.162, 6.67], [3.623, 8.076, 7.216], [0.95, 1.736, 9.996], [8.787, 2.031, 11.045], [5.194, 0.178, 8.278], [0.514, 9.245, 5.613], [6.644, 5.122, 7.221], [0.252, 3.848, 5.721], [9.777, 5.136, 5.96], [5.72, 2.172, 11.663], [2.588, 5.035, 12.231], [8.309, 4.967, 5.238], [2.054, 2.431, 18.231], [5.483, 8.503, 21.951], [5.484, 5.784, 21.767], [1.986, 7.038, 23.349], [1.985, 5.785, 21.767], [3.67, 3.218, 13.745], [9.068, 6.095, 19.665], [5.481, 1.783, 23.34], [6.416, 6.297, 14.217], [3.731, 0.49, 23.705], [3.714, 9.866, 20.017], [7.232, 9.621, 22.237], [0.233, 4.376, 22.254], [1.98, 3.258, 21.958], [3.906, 8.794, 18.24], [7.229, 2.93, 23.774], [8.98, 1.783, 23.343], [8.982, 3.261, 21.962], [10.158, 3.107, 16.398], [3.793, 3.465, 18.448], [7.261, 9.83, 20.106], [7.232, 8.185, 23.771], [1.976, 0.534, 21.754], [8.986, 5.789, 21.773], [8.979, 0.536, 21.754], [1.984, 8.505, 21.95], [7.97, 9.887, 17.804], [0.23, 2.93, 23.776], [5.481, 0.532, 21.753], [1.31, 5.964, 14.636], [3.732, 4.373, 22.247], [1.859, 0.774, 19.559], [0.354, 4.636, 20.142], [5.5, 6.205, 19.717], [3.734, 8.186, 23.77], [1.85, 6.141, 19.73], [7.155, 3.658, 18.346], [0.246, 3.364, 18.332], [7.285, 7.189, 20.226], [3.702, 4.666, 20.072], [5.483, 7.037, 23.35], [3.779, 6.656, 14.464], [2.904, 7.445, 17.1], [5.536, 1.263, 15.303], [7.229, 0.488, 23.71], [3.736, 5.741, 23.722], [7.526, 1.878, 19.353], [1.596, 5.064, 17.951], [3.771, 1.863, 19.854], [3.733, 9.621, 22.233], [5.584, 4.971, 18.156], [7.147, 4.654, 20.152], [7.234, 5.742, 23.727], [3.632, 7.205, 19.636], [8.984, 8.508, 21.959], [0.255, 9.962, 20.146], [9.123, 0.5, 19.454], [5.483, 3.257, 21.955], [0.241, 5.742, 23.73], [1.979, 1.783, 23.342], [0.009, 2.024, 19.857], [5.522, 0.892, 19.523], [2.459, 5.79, 16.26], [2.152, 10.012, 17.868], [0.234, 9.623, 22.235], [0.228, 0.488, 23.71], [8.986, 7.04, 23.355], [6.788, 10.376, 16.116], [7.232, 4.375, 22.252], [0.268, 7.193, 19.775], [3.73, 2.931, 23.771], [0.237, 8.186, 23.769], [6.374, 2.067, 10.178], [7.413, 8.443, 18.812], [4.91, 0.913, 12.145], [0.107, 9.535, 15.41], [5.306, 7.646, 14.491], [10.423, 0.794, 17.807], [9.013, 4.51, 18.361], [7.916, 6.06, 13.117], [9.378, 9.672, 14.147], [2.006, 0.982, 15.54], [7.818, 9.185, 14.741], [10.093, 8.629, 12.816], [5.286, 10.326, 17.872], [7.568, 3.571, 16.221], [5.464, 2.44, 18.077], [8.591, 7.317, 18.149], [5.293, 8.784, 15.777], [5.444, 3.638, 14.983], [4.853, 3.541, 11.665], [0.963, 0.108, 16.565], [3.635, 0.698, 14.026], [2.38, 6.333, 13.322], [8.342, 1.166, 15.742]]}, "structure_after_r2SCAN": {"cell_angstrom": [10.5, 10.5, 29.0], "elements": "Si O O Si O O O O O O O O O O Si O O O O Si O Si O Si O O O Si O O Si O Si Si O O O O O Si O O Si Si Si Si Si O O O O O O Si Si O O O Si Si Si Si O O O O O O Si Si O O O O O Hf O O Hf Hf O O O Hf Hf O Hf O Hf O O Hf O O O O O O O O O O Hf Hf O Hf O Hf Hf Hf O O Hf O O O O O O O O Hf O O O O O O Hf O O Hf O Hf Hf O Hf O Hf Hf Hf O O O O Ge O O Ge O O Ge Ge O O O O O O O O Pm O Ge Pm Ge O", "tags": "01100000110010110111111101010010011001101110101111100110110000110000011012222112121222122211122222122121112111112111221112112121122211112221212211111111111111111111111", "positions_angstrom": [[5.218, 5.362, 7.989], [2.149, 7.834, 12.248], [8.328, 3.846, 9.264], [4.324, 3.213, 6.1], [1.137, 1.319, 5.916], [6.629, 0.207, 6.118], [0.399, 10.289, 8.07], [4.559, 6.758, 7.43], [0.411, 4.365, 9.578], [2.468, 2.032, 12.133], [2.836, 3.386, 5.458], [2.194, 7.564, 6.646], [0.782, 8.56, 10.154], [7.838, 1.337, 8.236], [1.519, 3.196, 9.362], [9.237, 6.347, 10.021], [4.456, 1.588, 6.229], [8.85, 8.943, 9.508], [5.093, 6.949, 11.457], [8.59, 1.942, 12.493], [5.204, 5.109, 9.571], [4.258, 9.977, 9.382], [3.168, 0.443, 10.04], [9.072, 2.852, 15.193], [0.028, 6.51, 5.498], [1.454, 10.315, 11.917], [10.154, 7.907, 7.651], [0.932, 8.789, 11.761], [5.563, 3.87, 5.224], [4.366, 4.037, 7.523], [1.982, 1.024, 10.957], [4.326, 9.26, 6.277], [7.028, 4.199, 5.926], [9.487, 4.97, 9.125], [7.458, 8.129, 11.576], [3.38, 8.829, 8.642], [7.637, 2.713, 6.134], [5.321, 9.344, 10.414], [6.113, 7.956, 17.957], [1.472, 2.885, 6.194], [2.835, 3.516, 10.218], [6.835, 6.945, 9.5], [5.795, 8.414, 11.598], [0.607, 7.782, 6.328], [3.228, 3.525, 11.899], [0.201, 0.11, 6.449], [8.176, 7.61, 10.117], [7.096, 5.303, 11.668], [9.079, 0.471, 12.908], [9.283, 2.985, 13.548], [5.285, 8.91, 13.059], [1.792, 2.91, 7.786], [9.182, 0.542, 6.137], [6.059, 5.946, 10.612], [7.899, 2.312, 9.553], [9.522, 5.233, 7.547], [7.012, 2.421, 12.667], [3.954, 4.314, 16.059], [10.381, 8.952, 8.883], [7.81, 1.194, 6.634], [5.103, 0.162, 6.67], [3.623, 8.076, 7.216], [0.934, 1.792, 10.008], [8.801, 1.923, 10.871], [5.194, 0.178, 8.278], [0.514, 9.245, 5.613], [6.644, 5.122, 7.221], [0.252, 3.848, 5.721], [9.777, 5.136, 5.96], [5.801, 2.245, 11.549], [2.562, 5.02, 12.102], [8.309, 4.967, 5.238], [2.399, 2.407, 17.794], [5.829, 8.636, 21.496], [5.83, 5.917, 21.312], [2.332, 7.171, 22.894], [2.331, 5.918, 21.312], [3.853, 3.265, 13.556], [9.415, 6.152, 19.22], [5.827, 1.916, 22.885], [6.424, 6.402, 14.178], [4.077, 0.623, 23.25], [4.01, 10.039, 19.531], [7.578, 9.754, 21.782], [0.579, 4.508, 21.8], [2.326, 3.391, 21.503], [4.223, 8.853, 17.812], [7.576, 3.063, 23.32], [9.326, 1.916, 22.888], [9.329, 3.394, 21.507], [10.442, 3.193, 15.944], [4.075, 3.554, 18.034], [7.581, 9.962, 19.672], [7.578, 8.318, 23.316], [2.322, 0.667, 21.299], [9.333, 5.922, 21.318], [9.326, 0.669, 21.299], [2.331, 8.638, 21.496], [8.331, 9.983, 17.417], [0.577, 3.062, 23.321], [5.827, 0.665, 21.298], [1.312, 5.998, 14.451], [4.079, 4.506, 21.792], [2.282, 0.833, 19.155], [0.662, 4.75, 19.696], [5.864, 6.337, 19.286], [4.08, 8.319, 23.315], [2.329, 6.272, 19.221], [7.466, 3.808, 17.899], [0.564, 3.368, 17.868], [7.659, 7.318, 19.79], [4.011, 4.834, 19.598], [5.83, 7.17, 22.895], [3.758, 6.734, 14.271], [3.002, 7.281, 17.122], [5.624, 1.242, 14.978], [7.576, 0.621, 23.255], [4.082, 5.874, 23.267], [7.82, 2.016, 18.914], [1.953, 4.943, 17.616], [4.159, 2.046, 19.457], [4.08, 9.754, 21.778], [5.888, 5.093, 17.707], [7.494, 4.799, 19.68], [7.58, 5.874, 23.272], [4.063, 7.411, 19.366], [9.33, 8.64, 21.504], [0.594, 10.078, 19.664], [9.393, 0.626, 19.066], [5.829, 3.39, 21.501], [0.587, 5.875, 23.275], [2.326, 1.916, 22.887], [0.364, 2.131, 19.487], [5.88, 1.05, 19.129], [2.629, 5.788, 15.934], [2.408, 10.065, 17.42], [0.581, 9.756, 21.78], [0.574, 0.621, 23.256], [9.332, 7.173, 22.9], [6.977, 10.514, 15.869], [7.579, 4.508, 21.797], [0.636, 7.23, 19.329], [4.077, 3.064, 23.316], [0.584, 8.319, 23.314], [6.372, 2.286, 10.053], [7.767, 8.537, 18.39], [5.002, 0.962, 11.933], [0.169, 9.566, 15.222], [5.277, 7.703, 14.385], [10.63, 1.015, 17.396], [9.355, 4.552, 17.925], [7.944, 6.123, 13.109], [9.434, 9.622, 13.965], [2.074, 1.024, 15.064], [7.866, 9.186, 14.604], [10.128, 8.548, 12.691], [5.629, 10.443, 17.525], [7.855, 3.835, 15.755], [5.78, 2.574, 17.53], [8.938, 7.393, 17.703], [5.08, 8.872, 15.647], [5.703, 3.49, 14.878], [4.89, 3.61, 11.649], [1.153, 0.18, 16.211], [3.831, 0.62, 13.782], [2.366, 6.363, 13.126], [8.402, 1.384, 15.493]]}, "notes_on_the_results": {"known_limit": "Where our DFT code holds a lanthanide's 4f shell in the core, it uses pslibrary's PAW files with an added f projector. That projector was set by agreement with VASP, so a repeat in VASP isn't wholly independent. "}, "run_times": ["melt and quench of 2 cells with the learned potential PET-MAD, 64 runs (167 atoms): 2,065 to 4,726 s each on 4 vCPUs (AMD EPYC, Intel Xeon).", "r²SCAN relaxation in our DFT code, 127 runs (167 atoms): 105 to 1,175 s each on 16 vCPUs (AMD EPYC, Intel Xeon).", "HSE06 single point in our DFT code, 4 runs (167 atoms): 451 to 855 s each on 16 vCPUs (AMD EPYC)."]}